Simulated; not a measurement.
{"material": "amorphous SiO₂/largely crystalline HfO₂ with an oxide layer of 75% Sr and 25% Ta", "family": "dipole layers between amorphous silica and largely crystalline hafnia", "design": {"dopant": "Sr", "codopant": "Ta", "share": 25}, "added_cations_1e14_per_cm2": {"Sr": 5.44, "Ta": 1.81}, "method": "Learned potentials made this structure. NEP89 quenched the two films, and PET-MAD relaxed them, and then, with every mass set to 25 u, melted the middle of the stack at 5000 K, held it at 3200 K for 4.5 ps, cooled it to 1400 K in 9 ps and then to 100 K, and relaxed it. r²SCAN at 500 eV (PAW, Γ point, dipole correction) then relaxed it for up to 12 steps, towards 0.12 eV/Å. Atoms tagged 0 stayed where the potentials put them, and those tagged 2 moved as one body. The undoped stacks' and crystalline oxides' values were calculated beforehand in the DFT code, with the same PAW files. A threshold shift is the vacuum step of a blank, which is the same stack with a layer of HfO₂, less this stack's.", "check_against_measurements": "This method missed its check: for six elements, differences between mean shifts were 0.32 V off, where 0.25 was allowed and predicting no change gives 0.44. That supports a large change's direction, and not its size. The other quantities are unchecked. Measured with Sr alone, in other stacks: the most negative of five caps of unknown dose (Kirsch et al., Applied Physics Letters, 2008), whose shifts were 0.25 to 0.6 V in size (Sivasubramani et al., VLSI Symposium 2007).", "limits": "There is no silicon channel, gate metal or fixed charge, and the layer was put at the interface by hand. The potentials have no explicit long-range electrostatics. PET-MAD's energies favour large dipoles more than r²SCAN's do, so it probably exaggerates differences between layers. The slab's free faces can set its gap. The melt's height is fixed by an assumed volume for each oxide, which the added thickness mostly repeats.", "note": "This is one small glass. Its step scatters from glass to glass by 0.6 to 1.2 V, depending on the layer, so only the mean of many is a prediction. A state's shares are as the DFT code divides it among the atoms, and another division would give other shares.", "zero_of_the_shifts": "The blank only adds HfO₂ to HfO₂, which should shift nothing, yet its vacuum step lies 0.26 ± 0.05 V from that of the stack with no layer, for an unknown cause. So the zero of these shifts is unsure by about that much, and those from the blank were mostly more negative than the measured ones.", "threshold_shift_of_all_cells_V": {"mean": -0.908, "standard_error": 0.078, "cells": 128, "mean_from_the_stack_with_no_layer": -0.643}, "r2SCAN": {"vacuum_step_hafnia_less_silica_eV": -0.238, "slab_gap_eV": 4.271, "highest_filled_state_shares": {"O": 0.94, "Si": 0.05, "Hf": 0.0, "Sr": 0.01, "Ta": 0.0}, "lowest_empty_state_shares": {"O": 0.61, "Si": 0.37, "Hf": 0.0, "Sr": 0.02, "Ta": 0.0}, "threshold_shift_V": -1.38, "largest_force_left_eV_per_angstrom": 0.108, "dopants": {"Sr": {"effective_coordination_number": 5.03, "oxygen_bond_angstrom": 2.503, "share_of_its_oxygens_on_Si": 0.55, "share_of_its_oxygens_on_Hf": 0.36}, "Ta": {"effective_coordination_number": 3.99, "oxygen_bond_angstrom": 1.877, "share_of_its_oxygens_on_Si": 0.11, "share_of_its_oxygens_on_Hf": 0.44}}, "Si_O_Si_bridges": 43, "oxygens_on_one_Si": 10, "O_O_bonds": 0}, "structure_from_the_learned_potentials": {"cell_angstrom": [10.5, 10.5, 30.0], "elements": "O O O O O O Si Si O Si Si O Si Si O O O Si O O O O O Si O Si O O O O O O Si O O Si Si Si O Si O O O O Si O O O Si O O Si Si Si O Si O O O Si O Si O O O Si O O O Si O O O Hf O Hf O O Hf O O O O O Hf Hf O O O O O O Hf O Hf O O O O Hf O O O O O O Hf Hf Hf Hf O O Hf O O O Hf Hf O O O Hf O O O Hf Hf Hf O Hf O O O Hf Hf O O Hf O O O O O Hf Sr O O O O Sr Sr Sr Ta O Sr Ta O O O O O Sr O", "tags": "0100101101011100000011111000011001011101100101010000111000100011111111112112211222121222121121121111222111121211222221222121222221211211121121111111111111111111111", "positions_angstrom": [[6.141, 8.973, 7.706], [10.208, 3.679, 12.405], [9.391, 1.949, 9.466], [10.166, 5.298, 6.66], [0.92, 7.73, 10.272], [6.963, 2.756, 8.818], [8.346, 3.205, 9.572], [10.018, 10.102, 12.671], [1.742, 6.793, 5.888], [4.287, 8.791, 10.926], [8.683, 5.002, 7.266], [8.905, 0.252, 11.556], [8.602, 3.687, 12.637], [2.262, 10.128, 12.977], [5.403, 3.307, 6.86], [3.148, 7.397, 8.064], [1.824, 9.548, 8.389], [3.17, 6.574, 6.66], [3.683, 3.306, 8.838], [4.172, 9.455, 9.455], [7.34, 7.657, 12.781], [3.144, 2.128, 16.446], [9.148, 6.608, 11.066], [3.25, 3.576, 10.369], [4.402, 7.204, 10.656], [0.199, 6.823, 6.41], [8.494, 9.266, 6.982], [4.538, 7.1, 5.931], [6.724, 8.22, 5.41], [3.469, 2.24, 11.252], [2.216, 3.676, 13.125], [7.877, 6.436, 7.044], [0.592, 8.653, 8.976], [1.724, 4.113, 10.616], [10.077, 9.801, 9.459], [9.055, 0.405, 9.941], [0.076, 7.223, 11.563], [6.284, 8.833, 13.136], [7.638, 0.006, 9.22], [7.794, 6.387, 11.926], [5.208, 8.193, 14.194], [3.407, 5.007, 6.911], [8.854, 4.558, 8.839], [0.916, 6.017, 12.313], [5.357, 8.448, 6.349], [8.103, 5.209, 13.005], [4.016, 9.436, 6.691], [1.712, 5.288, 18.963], [8.147, 7.855, 6.2], [7.968, 3.675, 6.58], [6.979, 1.038, 6.873], [7.304, 10.127, 7.693], [3.368, 2.503, 12.896], [5.169, 5.832, 10.302], [5.625, 9.32, 11.689], [4.506, 4.257, 7.827], [0.11, 7.644, 7.812], [5.345, 5.358, 8.74], [6.92, 10.13, 13.734], [3.329, 9.028, 8.139], [9.567, 7.525, 5.432], [6.842, 2.643, 7.208], [7.954, 3.34, 11.136], [9.782, 0.064, 14.146], [3.106, 9.218, 11.918], [8.956, 3.124, 17.173], [4.28, 4.676, 10.991], [1.954, 9.392, 14.34], [6.654, 5.926, 10.891], [1.133, 4.396, 12.125], [10.152, 8.453, 12.516], [0.962, 0.124, 12.111], [10.365, 3.55, 24.588], [3.354, 9.221, 19.176], [10.409, 5.287, 20.92], [10.363, 10.24, 23.062], [5.114, 9.122, 22.775], [6.831, 5.24, 20.915], [5.099, 6.624, 20.457], [5.113, 6.4, 22.576], [5.114, 3.871, 22.766], [6.861, 3.551, 24.585], [3.405, 2.53, 20.738], [8.613, 9.126, 22.77], [5.127, 1.382, 20.48], [6.863, 4.989, 23.056], [10.366, 6.356, 24.528], [10.361, 1.107, 24.539], [3.393, 5.225, 20.912], [1.612, 9.121, 22.771], [8.843, 2.712, 18.804], [3.357, 7.766, 20.733], [1.612, 7.648, 24.159], [3.377, 10.493, 20.844], [3.338, 3.953, 19.308], [8.614, 3.876, 22.773], [10.392, 7.777, 20.482], [10.36, 2.53, 20.722], [8.508, 7.928, 18.85], [6.852, 9.14, 19.162], [5.121, 1.15, 22.578], [8.613, 6.403, 22.573], [3.36, 8.796, 24.59], [6.867, 10.495, 20.888], [5.065, 8.026, 18.949], [10.314, 0.006, 20.885], [6.871, 4.056, 19.153], [1.613, 2.402, 24.164], [8.608, 6.684, 20.503], [5.113, 7.65, 24.162], [3.988, 6.836, 16.513], [6.854, 2.517, 20.447], [10.365, 4.987, 23.056], [3.364, 6.354, 24.531], [1.618, 6.398, 22.573], [10.362, 8.798, 24.586], [3.363, 10.235, 23.061], [10.353, 9.192, 18.916], [6.862, 6.357, 24.53], [6.864, 8.799, 24.588], [8.614, 1.155, 22.578], [1.56, 1.355, 20.448], [1.615, 3.868, 22.769], [5.89, 1.333, 16.095], [3.364, 3.548, 24.586], [3.364, 4.986, 23.056], [8.612, 7.653, 24.158], [5.115, 2.403, 24.16], [3.366, 1.106, 24.531], [8.672, 1.286, 20.416], [1.609, 1.148, 22.581], [6.845, 7.772, 20.71], [5.13, 5.129, 18.966], [6.864, 10.241, 23.063], [0.024, 4.045, 19.296], [1.757, 8.012, 18.749], [5.19, 0.092, 18.918], [8.614, 2.402, 24.165], [3.554, 9.863, 17.112], [8.567, 10.469, 18.861], [6.868, 1.108, 24.538], [8.554, 5.281, 19.07], [4.813, 2.872, 13.398], [1.644, 6.704, 20.424], [1.085, 0.907, 15.743], [10.081, 4.312, 17.225], [9.422, 1.906, 16.308], [1.517, 0.037, 18.917], [4.872, 2.582, 18.617], [1.945, 7.971, 16.172], [6.133, 3.765, 15.092], [6.425, 1.385, 12.221], [5.53, 7.604, 15.994], [6.65, 8.792, 17.008], [8.061, 0.042, 15.795], [4.456, 1.118, 17.172], [6.672, 6.203, 15.757], [7.456, 3.801, 17.099], [10.273, 8.817, 16.978], [1.644, 2.794, 18.945], [2.933, 1.053, 13.479], [8.782, 6.539, 16.898], [7.897, 2.725, 13.662]]}, "structure_after_r2SCAN": {"cell_angstrom": [10.5, 10.5, 30.0], "elements": "O O O O O O Si Si O Si Si O Si Si O O O Si O O O O O Si O Si O O O O O O Si O O Si Si Si O Si O O O O Si O O O Si O O Si Si Si O Si O O O Si O Si O O O Si O O O Si O O O Hf O Hf O O Hf O O O O O Hf Hf O O O O O O Hf O Hf O O O O Hf O O O O O O Hf Hf Hf Hf O O Hf O O O Hf Hf O O O Hf O O O Hf Hf Hf O Hf O O O Hf Hf O O Hf O O O O O Hf Sr O O O O Sr Sr Sr Ta O Sr Ta O O O O O Sr O", "tags": "0100101101011100000011111000011001011101100101010000111000100011111111112112211222121222121121121111222111121211222221222121222221211211121121111111111111111111111", "positions_angstrom": [[6.141, 8.973, 7.706], [10.228, 3.657, 12.404], [9.391, 1.949, 9.466], [10.166, 5.298, 6.66], [0.956, 7.736, 10.261], [6.963, 2.756, 8.818], [8.346, 3.203, 9.573], [10.055, 10.092, 12.66], [1.742, 6.793, 5.888], [4.326, 8.801, 10.927], [8.683, 5.002, 7.266], [8.93, 0.246, 11.557], [8.622, 3.708, 12.632], [2.287, 10.121, 12.969], [5.403, 3.307, 6.86], [3.148, 7.397, 8.064], [1.824, 9.548, 8.389], [3.17, 6.574, 6.66], [3.683, 3.306, 8.838], [4.172, 9.455, 9.455], [7.392, 7.69, 12.695], [3.221, 2.124, 16.422], [9.176, 6.635, 10.994], [3.252, 3.572, 10.37], [4.448, 7.214, 10.661], [0.199, 6.823, 6.41], [8.494, 9.266, 6.982], [4.538, 7.1, 5.931], [6.724, 8.22, 5.41], [3.473, 2.242, 11.257], [2.237, 3.689, 13.116], [7.877, 6.436, 7.044], [0.592, 8.653, 8.976], [1.723, 4.1, 10.604], [10.077, 9.801, 9.459], [9.058, 0.404, 9.945], [0.1, 7.221, 11.54], [6.345, 8.851, 13.104], [7.638, 0.006, 9.22], [7.836, 6.402, 11.872], [5.275, 8.203, 14.156], [3.407, 5.007, 6.911], [8.854, 4.558, 8.839], [0.919, 6.004, 12.287], [5.357, 8.448, 6.349], [8.175, 5.247, 12.96], [4.016, 9.436, 6.691], [1.803, 5.303, 18.94], [8.147, 7.855, 6.2], [7.968, 3.675, 6.58], [6.979, 1.038, 6.873], [7.304, 10.127, 7.693], [3.38, 2.502, 12.903], [5.184, 5.828, 10.304], [5.67, 9.348, 11.666], [4.506, 4.257, 7.827], [0.11, 7.644, 7.812], [5.345, 5.358, 8.74], [6.997, 10.135, 13.716], [3.329, 9.028, 8.139], [9.567, 7.525, 5.432], [6.842, 2.643, 7.208], [7.969, 3.348, 11.134], [9.839, 0.062, 14.132], [3.15, 9.227, 11.916], [9.04, 3.152, 17.142], [4.276, 4.682, 10.982], [1.984, 9.364, 14.32], [6.678, 5.897, 10.877], [1.143, 4.385, 12.115], [10.177, 8.438, 12.506], [0.995, 0.094, 12.075], [10.46, 3.548, 24.561], [3.452, 9.226, 19.161], [10.496, 5.297, 20.888], [10.458, 10.238, 23.035], [5.209, 9.12, 22.748], [6.927, 5.242, 20.886], [5.196, 6.63, 20.432], [5.208, 6.398, 22.549], [5.209, 3.869, 22.739], [6.957, 3.549, 24.558], [3.512, 2.548, 20.718], [8.708, 9.124, 22.743], [5.223, 1.383, 20.457], [6.959, 4.987, 23.029], [10.461, 6.354, 24.501], [10.456, 1.105, 24.512], [3.487, 5.239, 20.884], [1.708, 9.119, 22.744], [8.941, 2.729, 18.77], [3.452, 7.781, 20.706], [1.708, 7.646, 24.132], [3.48, 10.503, 20.816], [3.432, 3.964, 19.286], [8.71, 3.874, 22.746], [10.493, 7.791, 20.48], [10.45, 2.544, 20.696], [8.625, 7.958, 18.848], [6.953, 9.151, 19.15], [5.216, 1.148, 22.551], [8.709, 6.401, 22.546], [3.456, 8.794, 24.563], [6.954, 10.501, 20.86], [5.163, 8.031, 18.923], [10.413, 0.018, 20.844], [6.97, 4.074, 19.129], [1.709, 2.4, 24.137], [8.706, 6.693, 20.484], [5.208, 7.648, 24.135], [4.093, 6.816, 16.47], [6.947, 2.523, 20.403], [10.461, 4.985, 23.029], [3.459, 6.352, 24.504], [1.713, 6.396, 22.546], [10.457, 8.796, 24.56], [3.459, 10.233, 23.034], [10.453, 9.215, 18.927], [6.958, 6.355, 24.504], [6.959, 8.797, 24.561], [8.71, 1.153, 22.552], [1.66, 1.372, 20.427], [1.711, 3.866, 22.742], [5.96, 1.347, 16.044], [3.46, 3.546, 24.56], [3.46, 4.984, 23.03], [8.708, 7.651, 24.131], [5.21, 2.401, 24.134], [3.461, 1.104, 24.504], [8.763, 1.306, 20.389], [1.705, 1.146, 22.554], [6.935, 7.779, 20.687], [5.226, 5.139, 18.938], [6.959, 10.239, 23.036], [0.121, 4.054, 19.27], [1.842, 8.029, 18.739], [5.28, 0.104, 18.882], [8.709, 2.4, 24.138], [3.652, 9.852, 17.074], [8.654, 10.498, 18.84], [6.963, 1.106, 24.512], [8.636, 5.31, 19.037], [4.829, 2.87, 13.395], [1.739, 6.711, 20.408], [1.153, 0.855, 15.79], [10.163, 4.341, 17.201], [9.502, 1.939, 16.269], [1.631, 0.066, 18.894], [4.944, 2.582, 18.573], [2.034, 7.951, 16.18], [6.121, 3.808, 15.123], [6.451, 1.402, 12.259], [5.616, 7.624, 15.962], [6.768, 8.779, 16.984], [8.142, 0.062, 15.798], [4.543, 1.12, 17.14], [6.768, 6.241, 15.693], [7.536, 3.812, 17.067], [10.381, 8.896, 16.969], [1.74, 2.808, 18.932], [2.934, 1.055, 13.476], [8.874, 6.593, 16.871], [7.894, 2.774, 13.664]]}, "run_times": ["melt and quench of 2 cells with the learned potential PET-MAD, 64 runs (163 atoms): 2,571 to 5,003 s each on 4 vCPUs (AMD EPYC, Intel Xeon).", "r²SCAN relaxation, 128 runs (163 atoms): 130 to 856 s each on 16 vCPUs (AMD EPYC, Intel Xeon).", "HSE06 single point, 4 runs (163 atoms): 419 to 709 s each on 16 vCPUs (AMD EPYC, Intel Xeon)."]}